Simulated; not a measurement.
{"formula": "Ir3InB2", "space_group": "Pmma", "property": "Bader charges", "method": {"name": "r²SCAN, with Bader's analysis of the density", "program": "our DFT code", "known_error": "In our tests on over 100 crystals, our DFT code's and VASP's mean charges of an element differed by 0.01 e in the median, and by about 0.3 e at most, in perchlorates, where our DFT code's match a calculation with all the electrons."}, "notes": ["Sites are numbered by element in the order of the structure's list, and are given only where an element's atoms differ by 0.05 e or more.", "A Bader charge is not an oxidation state: in a salt it's usually smaller, and in an alloy it also counts how the atoms share the space.", "Our own script averages the atoms' charges, and gives any maximum of the density on a bond between two like atoms of a non-metal or metalloid to those atoms.", "Electrons between the atoms, as in an electride, count as an atom's unless the density has a maximum there.", "The values leave out spin–orbit coupling."], "structure": {"cell": {"a": 5.695, "b": 2.925, "c": 9.212}, "sites": [["Ir", "2a", 0, 0, 0], ["Ir", "4j", 0.0025, 0.5, 0.2718], ["In", "2e", 0.25, 0, 0.5093], ["B", "2e", 0.25, 0, 0.1944], ["B", "2f", 0.25, 0.5, 0.8965]], "relaxed_in": "r²SCAN", "starting_structure": "a calculated one from the Alexandria database"}, "values": {"mean_charges_e": {"Ir": -0.41, "In": 0.76, "B": 0.23}, "charges_of_unlike_sites_e": {"Ir1": -0.1, "Ir2": -0.56}, "mean_basin_volumes_Å3": {"Ir": 16.4, "In": 14.7, "B": 6.4}}, "ground_state": {"method": "r²SCAN", "program": "our DFT code", "energy_above_hull_meV_per_atom": 57, "magnetic_order": "none"}, "run_times": {"this_property": ["Our DFT code, r²SCAN single point with Bader charges (12 atoms, 576 k-points): 68 s on 4 vCPUs (AMD EPYC)."]}}